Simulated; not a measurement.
{"formula": "Pb2ZrTiO6", "space_group": "R3m", "property": "electric field gradients and quadrupole couplings", "method": {"name": "r²SCAN", "program": "dft", "known_error": "In our tests on 74 crystals, 83 quadrupole couplings of various elements lay typically 10% from the measured ones, and within 25% four times in five, though small ones can be far off."}, "notes": ["The gradients are for atoms at rest. Vzz is the tensor's principal value of largest size. A coupling is the size of eQVzz/h, for the isotope's tabulated quadrupole moment Q (Stone, IAEA, INDC(NDS)-0833, 2021). A site's number counts its element's sites in the structure's order.", "Spin–orbit coupling is left out, which can move the gradients at and beside Pb. In our tests it moved some heavy elements' by next to nothing, and Bi's in Bi₂Se₃ by over half.", "We haven't compared a gradient at Pb1 and Pb2 with measurement, so the known error doesn't cover it.", "The remaining notes are on the crystal's structure and ground state.", "In a wide-gap oxide of Ti, V, Nb, Ta, Mo or W, the gap in r²SCAN is typically 0 to 15% below the measured edge of absorption, by our tests."], "caution": "Some of these results are doubtful; see the notes after them.", "values": {"sites": {"Pb1": {"Vzz_1e21_V_per_m2": -24.3, "asymmetry": 0.0}, "Pb2": {"Vzz_1e21_V_per_m2": -18.6, "asymmetry": 0.0}, "Zr": {"Vzz_1e21_V_per_m2": 2.68, "asymmetry": 0.0, "isotope": "91Zr", "quadrupole_coupling_size_MHz": 11.4, "highest_NQR_line_MHz": 3.42}, "Ti": {"Vzz_1e21_V_per_m2": 1.78, "asymmetry": 0.0, "Vzz_axis": "along c", "isotope": "49Ti", "quadrupole_coupling_size_MHz": 10.6, "highest_NQR_line_MHz": 2.28}, "O1": {"Vzz_1e21_V_per_m2": 0.94, "asymmetry": 0.97, "isotope": "17O", "quadrupole_coupling_size_MHz": 0.581, "highest_NQR_line_MHz": 0.154}, "O2": {"Vzz_1e21_V_per_m2": 1.36, "asymmetry": 0.12, "isotope": "17O", "quadrupole_coupling_size_MHz": 0.841, "highest_NQR_line_MHz": 0.252}}}, "structure": {"cell": {"a": 5.735, "c": 14.245}, "sites": [["Pb", "3a", 0, 0, 0], ["Pb", "3a", 0, 0, 0.4975], ["Zr", "3a", 0, 0, 0.7296], ["Ti", "3a", 0, 0, 0.2297], ["O", "9b", 0.1667, 0.8333, 0.2936], ["O", "9b", 0.1768, 0.8232, 0.7987]], "relaxed_in": "r²SCAN", "starting_structure": "a calculated one from the Materials Project"}, "ground_state": {"method": "r²SCAN", "program": "dft", "energy_above_hull_meV_per_atom": 31, "magnetic_order": "none"}, "notes_on_the_results": {"notes": ["Where the asymmetry is near 1, Vzz's sign and axis say little.", "The remaining notes are on the crystal's structure and ground state.", "Another structure of this formula, one from the Materials Project in space group P4mm, lies 10 meV per atom below the crystal."]}, "run_times": {"this_property": ["r²SCAN single point with electric field gradients (10 atoms, 7×7×7 k-mesh): 13 s on 4 vCPUs (AMD EPYC)."]}}